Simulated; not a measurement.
{"formula": "Mg2MnNb2O8", "space_group": "C2/c", "property": "phonon spectrum", "method": {"name": "harmonic phonons by finite displacements in r²SCAN+U", "program": "The DFT code for the forces and phonopy 4.13 for the interpolation, with our own scripts for the force constants and sums", "known_error": "In our tests of r²SCAN on magnetic insulators, mostly with a U, the highest optical frequency at Γ, without any longitudinal shift, was typically 1% from the measured one and at worst 35% (17 crystals), and the entropy, which lacks the spins' part, up to 22% too low (4)."}, "notes": ["The force constants are from frozen waves at 6 distinct wavevectors, on a superlattice that is at least 10 Å across.", "The LO–TO splitting is from Born charges and ε∞ found by perturbation theory with PBEsol+U, on the crystal as relaxed in PBEsol+U, with a U of 3.9 eV on Mn, so the longitudinal modes and the highest frequency are less sure than the rest.", "The sums over the modes are given whether or not the crystal survives to each temperature, and leave out anharmonicity, thermal expansion and the spins' part.", "An instability between the calculated wavevectors could be missed, as could a weak one to a uniform strain.", "The Debye temperature is that of a Debye spectrum with the same mean frequency, and can lie far from the usual one, which rests on the sound waves.", "The dispersion's lines are in the reciprocal axes of the conventional cell, and run from Γ up to the wave that doubles the primitive cell. A point with * is interpolated, which is least sure for the lowest branches, and can make a real mode imaginary. At ζ = 0 the longitudinal modes have their shift for that direction.", "Wavevectors q are in the reciprocal axes of the conventional cell.", "The remaining notes are on the crystal's structure and ground state.", "In our tests on oxides of divalent Mn or Ni, the gap in r²SCAN with a U was mostly too narrow, by up to 1.8 eV.", "r²SCAN+U can choose the wrong magnetic order, or give one to a crystal that really has none."], "structure": {"cell": {"a": 19.225, "b": 5.977, "c": 5.154, "beta": 90.16}, "sites": [["Mg", "8f", 0.2295, 0.14, 0.2531], ["Mn", "4e", 0, 0.1639, 0.25], ["Nb", "8f", 0.1178, 0.3303, 0.759], ["O", "8f", 0.0609, 0.125, 0.9082], ["O", "8f", 0.0729, 0.3944, 0.4275], ["O", "8f", 0.1885, 0.3945, 0.0439], ["O", "8f", 0.1916, 0.1456, 0.6154]], "relaxed_in": "r²SCAN+U (U = 1.7 eV on Mn)", "starting_structure": "a calculated one from the Materials Project"}, "values": {"has_imaginary_modes": false, "highest_frequency_cm-1": 851, "optical_frequencies_at_gamma_cm-1": [98, 101, 106, 130, 140, 142, 158, 158, 175, 188, 189, 189, 191, 197, 201, 209, 217, 218, 234, 240, 250, 254, 256, 266, 267, 275, 279, 282, 287, 288, 311, 311, 325, 332, 334, 335, 339, 347, 355, 371, 371, 384, 392, 411, 415, 418, 432, 436, 454, 473, 474, 481, 483, 490, 491, 496, 526, 527, 530, 531, 537, 587, 588, 590, 596, 597, 599, 669, 676, 694, 765, 782, 798, 810, 847], "frequencies_at_zone_boundary_cm-1": {"q = (1, 0, 0)": [55, 56, 57, 63, 101, 116, 130, 132, 155, 156, 163, 168, 169, 173, 185, 188, 205, 206, 213, 223, 234, 241, 243, 246, 254, 258, 263, 276, 280, 280, 284, 292, 296, 307, 317, 326, 334, 334, 340, 348, 349, 362, 364, 383, 384, 384, 413, 415, 418, 426, 458, 459, 477, 478, 479, 490, 491, 497, 513, 516, 522, 531, 539, 574, 576, 578, 593, 594, 597, 616, 685, 685, 763, 782, 792, 797, 831, 847], "q = (1/2, 1/2, 0)": [75, 86, 97, 98, 108, 125, 131, 143, 146, 162, 178, 179, 184, 186, 191, 197, 198, 202, 215, 233, 235, 243, 247, 250, 254, 263, 266, 267, 269, 280, 283, 290, 291, 298, 305, 311, 320, 329, 354, 358, 362, 371, 371, 383, 391, 395, 404, 409, 415, 415, 429, 430, 466, 469, 482, 486, 494, 495, 512, 518, 527, 530, 542, 543, 580, 584, 591, 603, 653, 660, 669, 694, 718, 747, 778, 828, 834, 842], "q = (1, 0, 1/2)": [90, 90, 106, 106, 118, 118, 135, 135, 141, 141, 172, 172, 176, 176, 199, 199, 213, 213, 213, 213, 228, 228, 230, 230, 256, 256, 264, 264, 278, 278, 290, 290, 299, 299, 311, 311, 317, 317, 340, 340, 361, 361, 375, 375, 381, 381, 397, 397, 419, 419, 444, 444, 463, 463, 496, 496, 502, 502, 520, 520, 523, 523, 551, 551, 581, 581, 611, 611, 675, 675, 680, 680, 728, 728, 801, 801, 827, 827], "q = (0, 0, 1/2)": [91, 91, 115, 115, 116, 116, 121, 121, 156, 156, 164, 164, 175, 175, 204, 204, 213, 213, 215, 215, 228, 228, 234, 234, 249, 249, 259, 259, 280, 280, 282, 282, 308, 308, 318, 318, 324, 324, 329, 329, 358, 358, 370, 370, 387, 387, 398, 398, 421, 421, 444, 444, 463, 463, 495, 495, 502, 502, 519, 519, 527, 527, 550, 550, 586, 586, 611, 611, 641, 641, 714, 714, 726, 726, 801, 801, 824, 824], "q = (1/2, 1/2, 1/2)": [107, 108, 120, 123, 128, 130, 135, 140, 144, 144, 152, 152, 194, 198, 201, 209, 210, 211, 222, 226, 232, 237, 239, 241, 246, 259, 262, 262, 268, 272, 285, 288, 300, 306, 316, 319, 324, 333, 346, 347, 352, 360, 367, 368, 387, 390, 393, 395, 403, 406, 429, 431, 457, 463, 480, 485, 504, 506, 527, 529, 530, 533, 544, 555, 562, 580, 628, 636, 637, 657, 688, 702, 716, 718, 793, 800, 829, 831]}, "dispersion_cm-1": {"(ζ, 0, 0)": {"ζ = 0": [0, 0, 0, 98, 101, 106, 130, 140, 142, 158, 158, 176, 189, 189, 191, 195, 197, 204, 209, 218, 234, 240, 241, 250, 254, 264, 266, 267, 279, 282, 285, 287, 288, 311, 311, 325, 334, 335, 339, 347, 355, 359, 371, 371, 384, 392, 411, 415, 418, 432, 454, 459, 473, 481, 483, 483, 490, 494, 512, 526, 527, 530, 531, 555, 587, 588, 590, 596, 597, 611, 676, 694, 765, 782, 782, 798, 828, 847], "ζ = 1/2*": [29, 30, 59, 82, 85, 114, 129, 146, 152, 155, 164, 166, 174, 178, 190, 193, 203, 205, 211, 220, 234, 241, 245, 245, 250, 265, 265, 277, 277, 279, 284, 288, 293, 308, 315, 326, 333, 335, 340, 348, 351, 361, 367, 376, 384, 389, 412, 415, 418, 429, 456, 459, 475, 479, 481, 487, 493, 493, 512, 521, 524, 531, 535, 562, 579, 590, 591, 593, 597, 614, 679, 691, 764, 782, 787, 797, 829, 847], "ζ = 1": [55, 56, 57, 63, 101, 116, 130, 132, 155, 156, 163, 168, 169, 173, 185, 188, 205, 206, 213, 223, 234, 241, 243, 246, 254, 258, 263, 276, 280, 280, 284, 292, 296, 307, 317, 326, 334, 334, 340, 348, 349, 362, 364, 383, 384, 384, 413, 415, 418, 426, 458, 459, 477, 478, 479, 490, 491, 497, 513, 516, 522, 531, 539, 574, 576, 578, 593, 594, 597, 616, 685, 685, 763, 782, 792, 797, 831, 847]}, "(0, ζ, 0)": {"ζ = 0": [0, 0, 0, 98, 101, 106, 130, 140, 142, 158, 164, 175, 187, 189, 189, 197, 201, 201, 209, 217, 218, 234, 240, 254, 255, 260, 267, 269, 275, 279, 282, 287, 297, 311, 311, 325, 332, 334, 335, 339, 347, 355, 371, 378, 384, 400, 411, 415, 418, 436, 452, 454, 473, 474, 483, 490, 491, 496, 501, 526, 530, 531, 537, 542, 588, 590, 594, 596, 599, 652, 669, 694, 716, 765, 798, 810, 835, 847], "ζ = 1/2*": [71, 93, 95, 97, 106, 125, 132, 144, 145, 165, 172, 181, 182, 191, 193, 194, 198, 202, 214, 234, 238, 239, 249, 251, 257, 259, 260, 271, 271, 278, 283, 286, 293, 300, 307, 309, 321, 328, 352, 358, 365, 367, 371, 386, 386, 398, 404, 409, 415, 416, 428, 431, 465, 470, 482, 487, 495, 495, 512, 519, 525, 530, 541, 545, 580, 585, 591, 603, 655, 658, 667, 696, 719, 746, 779, 827, 834, 841], "ζ = 1": [55, 56, 57, 63, 101, 116, 130, 132, 155, 156, 163, 168, 169, 173, 185, 188, 205, 206, 213, 223, 234, 241, 243, 246, 254, 258, 263, 276, 280, 280, 284, 292, 296, 307, 317, 326, 334, 334, 340, 348, 349, 362, 364, 383, 384, 384, 413, 415, 418, 426, 458, 459, 477, 478, 479, 490, 491, 497, 513, 516, 522, 531, 539, 574, 576, 578, 593, 594, 597, 616, 685, 685, 763, 782, 792, 797, 831, 847]}, "(0, 0, ζ)": {"ζ = 0": [0, 0, 0, 98, 101, 106, 132, 140, 142, 158, 158, 175, 188, 189, 189, 191, 197, 205, 209, 218, 226, 234, 240, 250, 254, 266, 267, 268, 279, 282, 286, 287, 288, 311, 316, 325, 334, 335, 339, 347, 355, 367, 371, 371, 391, 392, 411, 415, 418, 432, 439, 454, 473, 481, 482, 483, 490, 491, 526, 527, 528, 530, 531, 587, 588, 588, 590, 596, 597, 633, 676, 694, 753, 765, 782, 798, 825, 847], "ζ = 1/4*": [51, 61, 100, 106, 111, 130, 133, 137, 145, 146, 152, 164, 185, 185, 186, 203, 204, 208, 213, 222, 225, 227, 229, 244, 249, 257, 261, 268, 269, 284, 293, 295, 300, 307, 310, 318, 326, 329, 330, 337, 348, 355, 374, 386, 389, 395, 410, 414, 418, 436, 442, 446, 452, 470, 490, 491, 494, 504, 519, 523, 526, 529, 539, 559, 581, 588, 597, 621, 627, 631, 684, 706, 740, 755, 787, 806, 815, 840], "ζ = 1/2": [91, 91, 115, 115, 116, 116, 121, 121, 156, 156, 164, 164, 175, 175, 204, 204, 213, 213, 215, 215, 228, 228, 234, 234, 249, 249, 259, 259, 280, 280, 282, 282, 308, 308, 318, 318, 324, 324, 329, 329, 358, 358, 370, 370, 387, 387, 398, 398, 421, 421, 444, 444, 463, 463, 495, 495, 502, 502, 519, 519, 527, 527, 550, 550, 586, 586, 611, 611, 641, 641, 714, 714, 726, 726, 801, 801, 824, 824]}}, "density_of_states": {"bin_width_cm-1": 50, "percent_of_modes": [0, 3, 8, 8, 11, 11, 10, 9, 6, 7, 8, 4, 3, 3, 3, 2, 4, 0]}, "mean_frequency_cm-1": 377, "mean_frequency_by_element_cm-1": {"Mg": 330, "Mn": 184, "Nb": 256, "O": 444}, "debye_temperature_of_the_mean_frequency_K": 724, "widest_gap_cm-1": 0, "zero_point_energy_meV_per_atom": 70.2, "vibrational_free_energy_meV_per_atom": {"50 K": 70, "100 K": 69, "200 K": 62, "298 K": 47, "600 K": -33, "1000 K": -194}, "vibrational_entropy_J_per_K_mol_atoms": {"50 K": 0.8, "100 K": 3.6, "200 K": 10.9, "298 K": 17.5, "600 K": 32.3, "1000 K": 44.4}, "isochoric_heat_capacity_J_per_K_mol_atoms": {"50 K": 2.0, "100 K": 6.8, "200 K": 14.5, "298 K": 18.7, "600 K": 23.0, "1000 K": 24.2}, "isochoric_specific_heat_at_298_K_J_per_g_K": 0.582, "mean_on_site_force_constant_N_per_m": {"Mg": 179, "Mn": 128, "Nb": 548, "O": 219}, "rms_displacement_along_one_axis_at_298_K_Å": {"Mg": 0.077, "Mn": 0.081, "Nb": 0.065, "O": 0.08}, "rms_displacement_along_one_axis_at_0_K_Å": {"Mg": 0.05, "Mn": 0.044, "Nb": 0.033, "O": 0.055}, "rms_displacement_by_axis_at_298_K_Å": {"Mg": {"a": 0.087, "b": 0.073, "c": 0.071}, "Mn": {"a": 0.081, "b": 0.084, "c": 0.077}, "Nb": {"a": 0.065, "b": 0.066, "c": 0.062}, "O": {"a": 0.083, "b": 0.08, "c": 0.078}}}, "ground_state": {"method": "r²SCAN+U", "program": "dft", "energy_above_hull_meV_per_atom": 4, "magnetic_order": "antiferromagnetic"}, "notes_on_the_results": {"notes": ["The optical frequencies at Γ are without the shift of the longitudinal modes, which takes none above the highest.", "The zone's boundary is listed only where a wave doubles the cell. The softest mode there has 50% of its kinetic energy on Nb, 26% on O and 22% on Mn, and moves the atoms mostly along c.", "The spectrum has no gap wider than 6 cm⁻¹.", "The forces are those of its calculated antiferromagnetic order at 0 K."]}, "run_times": {"this_property": ["r²SCAN+U single point, 182 runs (spin-polarised): from 14 s (26 atoms, 72 k-points) to 3.0 min (52 atoms, 36 k-points) on 16 vCPUs, summing to 2.9 h.", "PBEsol+U single point, 2 runs (26 atoms, spin-polarised): 29 s (36 k-points) and 58 s (128 k-points) on 4 vCPUs.", "PBEsol+U relaxation (26 atoms, 36 k-points, spin-polarised, 6 steps): 28 s on 4 vCPUs (AMD EPYC 9R05).", "PBEsol+U single point with band energies, 2 runs (26 atoms, 128 k-points, spin-polarised): 1.8 min (bands at 74 k-points) and 2.1 min (bands at 52 k-points) on 4 vCPUs.", "PBEsol+U DFPT permittivity and Born charges with their ground state (26 atoms, 48 k-points, 96-point k-mesh for the field's response in a reduced basis, spin-polarised): 12 min on 16 vCPUs (AMD EPYC 7R43).", "phonopy, phonon spectrum and thermal properties from given force constants (26 atoms): 34 s on 4 vCPUs (Intel Xeon).", "phonopy, phonon density of states from given force constants (26 atoms): 13 s on 4 vCPUs (Intel Xeon).", "phonopy, phonon dispersion from given force constants (26 atoms): 2 s on 4 vCPUs (Intel Xeon).", "Together these used 50 vCPU-hours."]}}